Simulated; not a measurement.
{"material": "amorphous Si₇₉H₂₁ at 2.191 g/cm³", "family": "covalent amorphous films", "design": {"base": "Si", "second": "H", "second_percent": 21, "third": null, "third_percent": 0, "fourth": null, "fourth_percent": 0, "packing": 98}, "nominal_atomic_percent": {"H": 21.0, "Si": 79.0}, "method": "One cell of this glass, which learned potentials quenched from the melt and DFT then relaxed. One cell's values scatter about the glass's. Springs hindered gas molecules from forming while it was hot, and where there is Si they also hinder any O from bonding to C or H. The density is an input. So fast a quench leaves far more dangling bonds than a real film has, and the composition may really crystallise or unmix. VASP then calculated the cells in r²SCAN+rVV10 at one k-point, without spin. A cell counts as relaxed if no force is over 0.15 eV/Å. A learned potential proposes how the ions follow a strain or a field, and directions in which it slides are pinned. That can leave one cell's modulus a fifth too high. The moduli are Voigt's averages, an upper bound. Neighbours are counted within 0.4 Å of the sum of their covalent radii but not across four-membered rings, and their means are over the atoms other than hydrogen. The mean bond length averages each kind of bond's median, and leaves out bonds to hydrogen. The formation energy is from the elements' crystals and molecules, whose runs had their own cutoff and k-meshes, with no correction. The electrons' responses are plain r²SCAN's. The spectrum is of independent electrons on a finer mesh, with the empty bands raised by HSE06's shift. The index is at 633 nm, from ε∞ in a finite field, with that spectrum's dispersion. A defect's absorption can pull a cell's index below √ε∞.", "check_against_measurements": {"summary": "Against measurements on deposited films, at their measured densities, this method's mean error, and its root-mean-square error in a change, were: Young's modulus 15% high and 31% (9 cases, and 4 with no value); index 31% high and 76% (10 cases, and 7 with no value); dielectric constant κ 4% low and 23% (13 cases, and 1 with no value). Over amorphous materials of all sorts, they were 1% high and 2% for 50 bond lengths, and 1% high and 13% for 53 coordination numbers. The index did no better than predicting no change. No formation energy or thermal conductivity was compared.", "properties": {"Young's modulus": {"bar": "missed, with an error in a change of 31%, against a bar of 22% and 143% for predicting no change", "least_change_taken_as_resolved": "37%"}, "dielectric constant κ": {"bar": "missed, with an error in a change of 23%, against a bar of 15% and 40% for predicting no change", "least_change_taken_as_resolved": "27%"}, "mean bond length": {"bar": "missed, with an error in a change of 2.7% among films, against a bar of 2% and 22% for predicting no change", "least_change_taken_as_resolved": "4%"}, "mean coordination number": {"bar": "missed, with an error in a change of 13% (15% among films), against a bar of 10% and 69% for predicting no change", "least_change_taken_as_resolved": "17%"}}, "failed": {"refractive index": "an error in a change of 76%, against a bar of 3.5% and 18% for predicting no change"}}, "atoms_in_the_cell": {"H": 24, "Si": 90}, "density_g_per_cm3": 2.191, "youngs_modulus_gpa": 86.618, "mean_coordination": 3.978, "mean_bond_length_angstrom": 2.333, "formation_energy_ev_per_atom": 0.232, "pressure_gpa": 3.156, "bulk_modulus_gpa": 79.281, "shear_modulus_gpa": 32.862, "failures": [], "structure_from_the_learned_potential": {"cubic_cell_side_angstrom": 12.459, "positions_angstrom": {"H": [[6.142, 3.636, 12.297], [6.483, 5.712, 9.913], [10.6, 10.458, 0.021], [9.902, 6.025, 1.651], [4.231, 0.25, 3.23], [8.098, 0.336, 1.441], [11.568, 11.539, 1.553], [8.447, 2.199, 0.046], [7.199, 3.093, 1.859], [0.869, 11.145, 4.379], [1.821, 9.196, 3.668], [3.427, 3.241, 1.792], [9.526, 3.565, 1.853], [10.368, 1.172, 1.952], [4.707, 7.973, 2.014], [9.42, 12.321, 11.182], [1.039, 10.588, 2.789], [5.055, 1.65, 1.417], [5.548, 1.669, 3.668], [4.546, 10.356, 0.924], [1.965, 8.898, 1.725], [0.584, 10.497, 0.51], [11.958, 4.767, 2.594], [2.078, 1.438, 2.582]], "Si": [[10.558, 5.667, 0.342], [7.928, 8.494, 1.071], [4.031, 4.596, 1.851], [5.148, 5.944, 10.535], [5.584, 9.69, 9.061], [10.543, 2.632, 10.094], [7.438, 9.887, 2.857], [2.445, 10.913, 11.005], [9.998, 2.033, 7.889], [7.349, 12.053, 6.445], [11.079, 9.588, 11.37], [8.753, 11.637, 10.029], [1.127, 1.289, 5.912], [1.985, 3.62, 8.544], [2.216, 8.088, 6.503], [2.192, 2.171, 12.181], [1.963, 11.667, 5.23], [8.659, 5.306, 11.553], [4.678, 8.012, 3.513], [0.159, 11.096, 10.458], [8.508, 2.939, 11.221], [1.861, 6.927, 9.794], [11.845, 2.139, 4.619], [5.097, 0.037, 6.407], [5.5, 4.954, 0.138], [6.872, 2.071, 9.726], [6.158, 6.439, 4.343], [9.202, 3.718, 6.446], [4.247, 1.109, 0.297], [4.063, 11.094, 7.94], [3.851, 6.333, 6.941], [11.897, 7.703, 0.077], [2.458, 7.978, 4.22], [2.12, 5.801, 1.571], [9.053, 5.834, 9.293], [3.419, 0.055, 9.613], [1.751, 7.896, 0.657], [4.9, 2.295, 6.717], [11.874, 0.492, 7.439], [8.574, 0.391, 4.665], [11.681, 6.344, 4.574], [3.519, 5.321, 9.024], [7.319, 6.252, 0.804], [8.301, 3.642, 2.691], [2.889, 4.88, 5.276], [7.573, 4.866, 7.687], [1.11, 1.05, 1.506], [7.231, 9.822, 5.908], [7.032, 9.232, 11.606], [8.175, 2.633, 4.704], [7.965, 5.881, 3.017], [1.389, 11.221, 1.515], [6.574, 11.224, 10.622], [7.015, 8.454, 7.671], [2.79, 8.604, 11.141], [1.784, 1.724, 9.912], [5.06, 8.227, 10.818], [9.016, 9.212, 4.557], [11.06, 10.403, 4.534], [1.394, 5.988, 3.773], [0.594, 7.094, 7.878], [0.101, 4.788, 7.697], [9.787, 7.226, 3.555], [1.221, 4.304, 0.055], [5.872, 2.718, 4.668], [5.565, 9.976, 4.229], [3.49, 11.37, 0.617], [6.21, 6.534, 6.66], [0.234, 5.807, 11.003], [11.599, 1.929, 2.295], [5.745, 3.614, 8.446], [4.14, 11.813, 4.406], [9.046, 9.341, 10.296], [11.169, 4.799, 9.528], [11.797, 3.993, 1.326], [2.693, 2.892, 6.483], [8.228, 0.641, 8.345], [4.819, 4.634, 3.991], [8.535, 11.864, 2.527], [5.33, 0.691, 10.776], [0.003, 10.67, 8.177], [10.574, 10.747, 2.312], [12.093, 0.86, 9.856], [11.305, 8.665, 7.662], [12.121, 8.476, 5.535], [2.062, 10.311, 7.1], [10.757, 0.132, 5.374], [9.181, 8.022, 8.467], [11.342, 4.29, 5.721], [10.247, 8.512, 1.654]]}}, "structure_relaxed_by_dft": {"cubic_cell_side_angstrom": 12.459, "positions_angstrom": {"H": [[6.15, 3.682, 12.299], [6.494, 5.689, 10.027], [10.5, 10.429, 0.042], [9.938, 6.092, 1.635], [4.181, 0.264, 3.211], [8.02, 0.42, 1.457], [11.496, 11.582, 1.545], [8.432, 2.2, 0.041], [7.126, 3.149, 1.888], [0.806, 11.164, 4.394], [1.989, 9.276, 3.761], [3.403, 3.257, 1.83], [9.487, 3.536, 1.786], [10.32, 1.212, 1.926], [4.712, 7.925, 2.011], [9.39, 12.361, 11.152], [1.032, 10.602, 2.822], [5.053, 1.675, 1.447], [5.622, 1.627, 3.597], [4.527, 10.345, 0.902], [1.976, 8.863, 1.79], [0.544, 10.449, 0.539], [11.953, 4.776, 2.649], [2.048, 1.446, 2.592]], "Si": [[10.557, 5.688, 0.322], [7.94, 8.524, 1.055], [4.035, 4.608, 1.877], [5.103, 5.937, 10.553], [5.575, 9.693, 9.038], [10.513, 2.625, 10.069], [7.385, 9.917, 2.818], [2.421, 10.946, 11.03], [9.969, 1.985, 7.872], [7.32, 12.029, 6.426], [11.051, 9.579, 11.396], [8.727, 11.647, 10.013], [1.122, 1.267, 5.889], [2.018, 3.601, 8.547], [2.344, 8.018, 6.585], [2.181, 2.16, 12.197], [1.938, 11.632, 5.225], [8.639, 5.325, 11.537], [4.691, 7.967, 3.513], [0.128, 11.117, 10.508], [8.487, 2.952, 11.215], [1.89, 6.924, 9.818], [11.851, 2.154, 4.584], [5.069, 12.454, 6.375], [5.49, 4.99, 0.164], [6.847, 2.049, 9.743], [6.197, 6.423, 4.341], [9.235, 3.7, 6.441], [4.24, 1.108, 0.339], [4.028, 11.092, 7.934], [3.922, 6.245, 6.988], [11.882, 7.722, 0.106], [2.498, 7.986, 4.29], [2.141, 5.836, 1.579], [9.105, 5.856, 9.29], [3.415, 0.056, 9.616], [1.727, 7.921, 0.669], [4.888, 2.245, 6.637], [11.905, 0.472, 7.436], [8.538, 0.396, 4.661], [11.703, 6.403, 4.628], [3.891, 4.906, 8.906], [7.32, 6.29, 0.797], [8.297, 3.649, 2.665], [2.898, 4.876, 5.267], [7.632, 4.873, 7.679], [1.083, 1.04, 1.508], [7.184, 9.802, 5.882], [7.013, 9.204, 11.59], [8.198, 2.644, 4.685], [7.991, 5.888, 3.0], [1.355, 11.203, 1.525], [6.558, 11.21, 10.622], [7.026, 8.457, 7.676], [2.779, 8.632, 11.15], [1.79, 1.724, 9.911], [5.037, 8.221, 10.783], [8.942, 9.229, 4.508], [10.972, 10.435, 4.563], [1.394, 6.027, 3.776], [0.638, 7.112, 7.896], [0.152, 4.809, 7.713], [9.794, 7.239, 3.579], [1.256, 4.297, 0.097], [5.895, 2.683, 4.61], [5.523, 9.972, 4.193], [3.465, 11.372, 0.658], [6.266, 6.516, 6.659], [0.348, 5.749, 10.976], [11.566, 1.951, 2.258], [5.81, 3.534, 8.332], [4.094, 11.798, 4.367], [9.031, 9.35, 10.273], [11.21, 4.779, 9.544], [11.811, 4.04, 1.349], [2.68, 2.873, 6.454], [8.18, 0.631, 8.327], [4.841, 4.621, 4.005], [8.465, 11.905, 2.502], [5.313, 0.672, 10.816], [0.002, 10.679, 8.208], [10.516, 10.8, 2.336], [12.091, 0.871, 9.873], [11.35, 8.676, 7.616], [12.219, 8.603, 5.486], [2.041, 10.261, 7.094], [10.737, 0.188, 5.379], [9.218, 8.045, 8.428], [11.372, 4.312, 5.733], [10.252, 8.551, 1.692]]}}, "run_times": ["melt and quenches on learned NEPs in LAMMPS, and an anneal on PET-MAD-S 1.6, 6 runs (114 to 115 atoms): 4,918 to 7,223 s each on 4 vCPUs (AMD EPYC).", "r²SCAN+rVV10 relaxation in VASP, 6 runs (114 to 115 atoms): 326 to 775 s each on 16 vCPUs (AMD EPYC, Intel Xeon).", "r²SCAN response to a field in VASP, 4 runs (114 to 115 atoms): 710 to 2,868 s each on 16 vCPUs (AMD EPYC, Intel Xeon).", "r²SCAN+rVV10 force constants in VASP, 4 runs (114 to 115 atoms): 293 to 716 s each on 16 vCPUs (AMD EPYC, Intel Xeon).", "r²SCAN+rVV10 elastic constants in VASP, 6 runs (114 to 115 atoms): 420 to 808 s each on 16 vCPUs (AMD EPYC, Intel Xeon).", "HSE06 levels in VASP, 4 runs (114 to 115 atoms): 59 to 108 s each on 16 vCPUs (AMD EPYC, Intel Xeon).", "r²SCAN optical spectrum in VASP, 4 runs (114 to 115 atoms): 306 to 372 s each on 16 vCPUs (AMD EPYC)."]}